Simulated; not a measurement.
{"formula": "TiCoCuZn", "space_group": "F-43m", "property": "plasma frequency and Fermi velocity", "method": {"name": "r²SCAN", "program": "The DFT code and BoltzTraP2 26.3.1", "known_error": "In our tests on 28 metals, its plasma frequencies missed the measured ones by 13% in the median and were mostly too high, most of all in the magnets Fe and FeSn, at 1.7 and 2.6 times the measured."}, "notes": ["BoltzTraP2 interpolated the bands from 189 irreducible k-points. The sums over the Fermi surface are at 300 K, without spin–orbit coupling. The plasma frequency is Drude's, unscreened. All electrons are taken to have one mean free path λ, which isn't calculated. Correlations that make electrons heavier are left out.", "These are the figures of the magnetic order that is given, and can change much with that order.", "The remaining notes are on the crystal's structure and ground state.", "r²SCAN puts the magnetic metals Cr, Fe and Co too low in energy beside many of their compounds, so one that has been made can seem unstable, most of all where that element is among its competing phases.", "r²SCAN can give a metal moments that are too large, or that the real one lacks, and can choose the wrong order."], "structure": {"cell": {"a": 5.904}, "sites": [["Ti", "4a", 0, 0, 0], ["Co", "4c", 0.25, 0.25, 0.25], ["Cu", "4d", 0.75, 0.75, 0.75], ["Zn", "4b", 0.5, 0.5, 0.5]], "relaxed_in": "r²SCAN", "starting_structure": "a calculated one from the Open Quantum Materials Database"}, "values": {"plasma_frequency_eV": 3.66, "rms_fermi_velocity_1e5_m_per_s": 3.7, "resistivity_times_mean_free_path_1e-16_ohm_m2": 14.1}, "ground_state": {"method": "r²SCAN", "program": "dft", "energy_above_hull_meV_per_atom": 49, "magnetic_order": "antiferromagnetic"}, "notes_on_the_results": {"notes": ["On their own k-mesh, these sums have 0.48 states per eV and atom at the Fermi level."]}, "run_times": {"this_property": ["r²SCAN single point with band energies, 3 runs (8 atoms, 864 k-points, spin-polarised): from 35 s (bands at 189 k-points) to 43 s (bands at 84 k-points) on 16 vCPUs, summing to 1.9 min.", "BoltzTraP2, band interpolation and Boltzmann transport, 2 runs (8 atoms, 8 bands): 5 s (84 irreducible k-points) and 6 s (189 irreducible k-points) on 4 vCPUs (Intel Xeon).", "Together these used 32 vCPU-minutes."]}}